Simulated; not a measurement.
{"formula": "BPSe4", "space_group": "I222", "property": "band gap", "method": {"name": "HSE06, without phonons or spin–orbit coupling, but for the values that name the coupling", "program": "dft", "known_error": "In our tests on 150 semiconductors to which it gave 1 to 4 eV, HSE06 missed the measured gap by 0.3 eV on average, and was up to about 1 eV too narrow in ionic ones."}, "notes": ["HSE06's band edges were sought on its k-mesh, at points where the ground state's bands lie at or near their edges, and where its own levels pointed to a narrower gap. So a place that symmetry doesn't fix is usually taken from those bands, and is only rough.", "Coordinates of k are in the reciprocal axes of the conventional cell."], "values": {"band_gap_eV": 1.81, "gap_type": "indirect", "valence_top_at": "near k = (0, 0.67, 0)", "conduction_bottom_at": "zone-boundary point k = (0, 0, 1)", "least_direct_gap_eV": 1.88, "least_direct_gap_at": "zone-boundary point k = (0, 0, 1)", "band_gap_with_spin_orbit_eV": 1.82}, "structure": {"cell": {"a": 5.628, "b": 6.115, "c": 8.732}, "sites": [["B", "2a", 0, 0, 0], ["P", "2b", 0.5, 0, 0], ["Se", "8k", 0.2314, 0.1993, 0.1213]], "relaxed_in": "r²SCAN+rVV10", "starting_structure": "a calculated one from the Alexandria database"}, "ground_state": {"method": "r²SCAN+rVV10", "program": "dft", "energy_above_hull_meV_per_atom": 65, "band_gap_eV": 1.13, "magnetic_order": "none"}, "notes_on_the_results": {"notes": ["The gap with spin–orbit coupling is HSE06's, plus the 0.01 eV that the coupling adds to the gap in r²SCAN on this structure."]}, "run_times": {"this_property": ["HSE06 single point with band energies (6 atoms, 5×5×5 k-mesh, bands at 4 k-points): 25 s on 16 vCPUs (AMD EPYC).", "r²SCAN single point, 2 runs (6 atoms): 8 s (4×4×4 k-mesh) and 11 s (288 k-points) on 4 vCPUs (AMD EPYC).", "r²SCAN single point with band energies, 2 runs (6 atoms, 4×4×4 k-mesh): 6 s (bands at 12 k-points) and 14 s (bands at 73 k-points) on 4 vCPUs (AMD EPYC).", "r²SCAN+SOC single point with band energies (6 atoms, 4×4×4 k-mesh, with a search for the band edges over many further k-points): 13 s on 16 vCPUs (AMD EPYC).", "Together these used 13 vCPU-minutes.", "Of these, the runs added for a study of the band edges with spin–orbit coupling (methods run: r²SCAN, r²SCAN+SOC) used 6.1 vCPU-minutes.", "A calculation may also rest on runs that weren't added for it."]}}